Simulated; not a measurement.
{"material": "amorphous SiO₂/largely crystalline HfO₂ with an oxide layer of 50% Ce and 50% In", "family": "dipole layers between amorphous silica and largely crystalline hafnia", "design": {"dopant": "Ce", "codopant": "In", "share": 50}, "added_cations_1e14_per_cm2": {"Ce": 3.63, "In": 3.63}, "method": "Learned potentials made this structure. NEP89 quenched the two films, and PET-MAD relaxed them, and then, with every mass set to 25 u, melted the middle of the stack at 5000 K, held it at 3200 K for 4.5 ps, cooled it to 1400 K in 9 ps and then to 100 K, and relaxed it. r²SCAN at 500 eV (PAW, Γ point, dipole correction) then relaxed it for up to 12 steps, towards 0.12 eV/Å. Atoms tagged 0 stayed where the potentials put them, and those tagged 2 moved as one body. The undoped stacks' and crystalline oxides' values were calculated beforehand in the DFT code, with the same PAW files. A threshold shift is the vacuum step of a blank, which is the same stack with a layer of HfO₂, less this stack's.", "check_against_measurements": "This method missed its check: for six elements, differences between mean shifts were 0.32 V off, where 0.25 was allowed and predicting no change gives 0.44. That supports a large change's direction, and not its size. The other quantities are unchecked. No measured shift was compared for Ce. No measured shift was compared for In.", "limits": "There is no silicon channel, gate metal or fixed charge, and the layer was put at the interface by hand. The potentials have no explicit long-range electrostatics. PET-MAD's energies favour large dipoles more than r²SCAN's do, so it probably exaggerates differences between layers. The slab's free faces can set its gap. The melt's height is fixed by an assumed volume for each oxide, which the added thickness mostly repeats.", "note": "This is one small glass. Its step scatters from glass to glass by 0.6 to 1.2 V, depending on the layer, so only the mean of many is a prediction. A state's shares are as the DFT code divides it among the atoms, and another division would give other shares.", "zero_of_the_shifts": "The blank only adds HfO₂ to HfO₂, which should shift nothing, yet its vacuum step lies 0.26 ± 0.05 V from that of the stack with no layer, for an unknown cause. So the zero of these shifts is unsure by about that much, and those from the blank were mostly more negative than the measured ones.", "threshold_shift_of_all_cells_V": {"mean": -0.339, "standard_error": 0.061, "cells": 121, "mean_from_the_stack_with_no_layer": -0.083}, "r2SCAN": {"vacuum_step_hafnia_less_silica_eV": -1.344, "slab_gap_eV": 1.824, "highest_filled_state_shares": {"O": 0.9, "Si": 0.01, "Hf": 0.01, "Ce": 0.06, "In": 0.01}, "lowest_empty_state_shares": {"O": 0.05, "Si": 0.0, "Hf": 0.0, "Ce": 0.95, "In": 0.0}, "threshold_shift_V": -0.447, "largest_force_left_eV_per_angstrom": 0.109, "dopants": {"Ce": {"effective_coordination_number": 5.73, "oxygen_bond_angstrom": 2.267, "share_of_its_oxygens_on_Si": 0.7, "share_of_its_oxygens_on_Hf": 0.25}, "In": {"effective_coordination_number": 4.89, "oxygen_bond_angstrom": 2.141, "share_of_its_oxygens_on_Si": 0.29, "share_of_its_oxygens_on_Hf": 0.65}}, "Si_O_Si_bridges": 39, "oxygens_on_one_Si": 18, "O_O_bonds": 0}, "structure_from_the_learned_potentials": {"cell_angstrom": [10.5, 10.5, 29.0], "elements": "O O Si O Si O Si O O O O Si O Si O O Si O O O O O O Si O O O O Si O O O Si Si Si O O Si O O Si O Si O O Si Si O O Si O Si Si O Si Si O O O O O O O O O O O Si O O Si Si Hf O O Hf O Hf Hf O O O O O O Hf O Hf O O O O O Hf Hf O Hf Hf O O Hf Hf O O Hf Hf Hf O O Hf O Hf O O O O O O Hf Hf O O O Hf O Hf O O O O O O O O O O O O Hf O O O Hf Hf O Ce O O In O O Ce O O In O O Ce O O O In O In O Ce", "tags": "1110001100010010101011111100111101111010010011000101000010111001101101012222221122122222112122221221112112112121112222121212112111211111211211211111111111111111111111", "positions_angstrom": [[3.669, 5.174, 10.109], [4.823, 5.507, 12.615], [9.604, 7.687, 10.46], [10.055, 2.446, 8.95], [4.059, 4.326, 6.0], [10.076, 6.903, 7.791], [6.032, 9.331, 13.555], [7.553, 2.691, 10.281], [9.13, 8.247, 5.913], [6.52, 6.773, 7.754], [8.006, 0.011, 5.845], [5.364, 9.848, 10.744], [5.602, 4.932, 5.934], [1.937, 6.441, 5.692], [0.635, 7.629, 9.753], [5.473, 0.71, 6.582], [9.8, 7.758, 16.792], [7.048, 4.171, 7.986], [0.782, 0.169, 16.167], [9.766, 10.467, 7.698], [9.016, 0.553, 10.227], [5.679, 8.432, 9.955], [4.184, 0.263, 10.066], [3.937, 1.641, 9.248], [6.176, 4.717, 10.391], [9.556, 8.876, 11.555], [3.003, 5.303, 5.154], [2.064, 6.485, 7.317], [7.877, 1.29, 11.119], [6.498, 7.768, 13.545], [1.27, 4.485, 9.085], [9.242, 6.522, 11.589], [3.913, 1.186, 6.426], [1.07, 9.333, 15.301], [6.513, 3.472, 9.329], [4.363, 7.327, 15.368], [5.01, 9.54, 12.289], [9.46, 9.825, 6.208], [4.626, 3.07, 11.621], [7.665, 1.368, 8.039], [1.809, 9.397, 5.949], [8.245, 7.743, 9.515], [6.841, 5.403, 6.931], [6.835, 9.361, 7.958], [4.25, 8.964, 19.7], [0.242, 3.532, 9.946], [6.793, 7.977, 8.813], [0.389, 10.054, 5.424], [3.007, 0.001, 5.716], [3.916, 8.869, 15.484], [3.948, 2.685, 5.707], [2.88, 4.275, 8.996], [1.074, 7.456, 8.152], [0.328, 6.162, 5.387], [9.141, 1.09, 8.714], [9.542, 6.713, 6.265], [9.396, 8.962, 17.838], [3.537, 4.511, 7.48], [5.307, 2.474, 8.94], [6.61, 0.344, 10.884], [9.502, 4.469, 10.337], [3.166, 1.264, 7.872], [1.465, 8.93, 7.512], [0.85, 2.996, 11.399], [7.51, 9.997, 13.499], [2.218, 7.992, 5.187], [8.268, 1.963, 12.52], [4.741, 4.674, 11.255], [8.254, 5.712, 6.151], [2.912, 2.789, 9.693], [6.946, 0.243, 7.088], [0.847, 3.014, 13.054], [9.693, 8.823, 23.409], [2.689, 2.325, 21.84], [7.938, 4.729, 23.836], [7.942, 0.915, 22.321], [9.687, 2.328, 21.837], [4.44, 0.915, 22.324], [4.424, 5.18, 18.426], [7.81, 1.187, 20.107], [2.69, 7.573, 21.824], [0.941, 9.967, 23.841], [4.53, 1.165, 20.162], [7.944, 9.972, 23.842], [9.691, 5.046, 22.021], [6.192, 8.824, 23.413], [6.19, 10.3, 22.032], [0.943, 6.161, 22.304], [6.189, 3.889, 18.171], [7.867, 3.728, 19.994], [4.438, 9.971, 23.846], [4.422, 6.456, 20.184], [9.696, 7.574, 21.821], [2.692, 3.579, 23.422], [6.19, 3.582, 23.417], [7.939, 2.286, 23.793], [2.676, 2.494, 19.72], [9.689, 3.58, 23.419], [9.692, 10.3, 22.025], [0.379, 1.64, 13.73], [4.541, 10.488, 18.351], [7.848, 5.14, 18.48], [4.442, 2.284, 23.797], [4.39, 3.72, 19.88], [6.174, 7.906, 19.682], [0.941, 0.914, 22.319], [9.656, 2.598, 19.734], [10.355, 9.304, 14.22], [0.941, 7.525, 23.78], [9.685, 7.862, 19.732], [0.941, 4.723, 23.837], [0.947, 5.059, 18.354], [9.799, 6.574, 17.981], [4.319, 2.224, 15.54], [6.191, 5.047, 22.016], [7.944, 7.531, 23.775], [6.186, 2.326, 21.837], [2.693, 5.044, 22.023], [2.657, 7.682, 19.74], [7.942, 6.164, 22.302], [0.864, 6.422, 20.14], [4.442, 4.728, 23.838], [8.054, 6.466, 20.086], [2.691, 8.822, 23.412], [0.945, 1.218, 20.205], [7.925, 10.468, 18.275], [0.937, 2.28, 23.794], [8.221, 2.672, 15.623], [6.231, 9.304, 18.192], [9.617, 1.226, 18.285], [6.193, 7.576, 21.823], [2.537, 9.174, 14.657], [2.684, 6.364, 18.228], [0.805, 4.616, 16.274], [7.5, 4.968, 16.395], [0.969, 3.696, 19.856], [4.445, 7.53, 23.775], [6.135, 6.453, 18.304], [6.172, 2.536, 19.755], [2.691, 10.298, 22.028], [9.593, 4.077, 18.237], [4.601, 4.717, 16.345], [4.442, 6.162, 22.302], [6.277, 3.102, 16.226], [8.055, 5.606, 13.762], [8.832, 7.937, 13.338], [2.78, 1.101, 18.254], [2.326, 3.396, 13.746], [2.689, 3.644, 15.901], [8.88, 7.299, 15.59], [1.036, 8.897, 19.423], [5.807, 5.946, 14.617], [2.67, 3.823, 18.018], [3.634, 9.357, 16.992], [0.907, 0.124, 18.233], [5.138, 9.761, 14.835], [8.015, 8.997, 19.914], [9.079, 0.858, 14.683], [8.048, 0.068, 16.256], [0.825, 8.037, 16.312], [6.133, 1.397, 17.935], [4.376, 2.716, 13.551], [10.236, 4.158, 13.47], [9.332, 4.552, 15.398], [6.094, 3.723, 14.286], [8.361, 4.426, 12.046]]}, "structure_after_r2SCAN": {"cell_angstrom": [10.5, 10.5, 29.0], "elements": "O O Si O Si O Si O O O O Si O Si O O Si O O O O O O Si O O O O Si O O O Si Si Si O O Si O O Si O Si O O Si Si O O Si O Si Si O Si Si O O O O O O O O O O O Si O O Si Si Hf O O Hf O Hf Hf O O O O O O Hf O Hf O O O O O Hf Hf O Hf Hf O O Hf Hf O O Hf Hf Hf O O Hf O Hf O O O O O O Hf Hf O O O Hf O Hf O O O O O O O O O O O O Hf O O O Hf Hf O Ce O O In O O Ce O O In O O Ce O O O In O In O Ce", "tags": "1110001100010010101011111100111101111010010011000101000010111001101101012222221122122222112122221221112112112121112222121212112111211111211211211111111111111111111111", "positions_angstrom": [[3.574, 5.21, 10.051], [4.691, 5.672, 12.481], [9.62, 7.692, 10.449], [10.055, 2.446, 8.95], [4.059, 4.326, 6.0], [10.076, 6.903, 7.791], [5.879, 9.41, 13.548], [7.493, 2.713, 10.252], [9.13, 8.247, 5.913], [6.52, 6.773, 7.754], [8.006, 0.011, 5.845], [5.302, 9.846, 10.7], [5.602, 4.932, 5.934], [1.937, 6.441, 5.692], [0.644, 7.647, 9.748], [5.473, 0.71, 6.582], [9.673, 7.783, 16.675], [7.048, 4.171, 7.986], [0.502, 0.388, 16.076], [9.766, 10.467, 7.698], [8.971, 0.588, 10.235], [5.652, 8.429, 9.926], [4.122, 0.282, 10.06], [3.877, 1.671, 9.259], [6.089, 4.74, 10.356], [9.491, 8.91, 11.513], [3.003, 5.303, 5.154], [2.064, 6.485, 7.317], [7.793, 1.313, 11.085], [6.38, 7.872, 13.706], [1.203, 4.542, 9.0], [9.356, 6.542, 11.611], [3.913, 1.186, 6.426], [0.822, 9.548, 15.234], [6.453, 3.496, 9.31], [3.988, 7.467, 15.11], [4.92, 9.507, 12.226], [9.46, 9.825, 6.208], [4.508, 3.147, 11.606], [7.665, 1.368, 8.039], [1.809, 9.397, 5.949], [8.233, 7.719, 9.535], [6.841, 5.403, 6.931], [6.835, 9.361, 7.958], [3.889, 9.03, 19.553], [0.076, 3.693, 9.831], [6.793, 7.977, 8.813], [0.389, 10.054, 5.424], [3.007, 0.001, 5.716], [3.62, 9.016, 15.303], [3.948, 2.685, 5.707], [2.806, 4.286, 8.958], [1.074, 7.456, 8.152], [0.328, 6.162, 5.387], [9.141, 1.09, 8.714], [9.542, 6.713, 6.265], [8.995, 8.952, 17.606], [3.537, 4.511, 7.48], [5.244, 2.501, 8.942], [6.545, 0.35, 10.825], [9.289, 4.636, 10.029], [3.166, 1.264, 7.872], [1.465, 8.93, 7.512], [0.54, 3.266, 11.366], [7.341, 10.089, 13.41], [2.218, 7.992, 5.187], [8.134, 2.008, 12.49], [4.64, 4.732, 11.2], [8.254, 5.712, 6.151], [2.813, 2.803, 9.672], [6.946, 0.243, 7.088], [0.625, 3.142, 13.018], [9.342, 8.894, 23.297], [2.339, 2.396, 21.728], [7.588, 4.8, 23.724], [7.591, 0.986, 22.208], [9.337, 2.399, 21.725], [4.09, 0.986, 22.212], [4.082, 5.244, 18.355], [7.466, 1.248, 19.993], [2.339, 7.644, 21.712], [0.591, 10.038, 23.729], [4.196, 1.221, 20.05], [7.594, 10.043, 23.73], [9.341, 5.117, 21.909], [5.841, 8.895, 23.301], [5.839, 10.371, 21.919], [0.592, 6.232, 22.192], [5.841, 3.955, 18.083], [7.512, 3.794, 19.906], [4.087, 10.042, 23.734], [4.07, 6.531, 20.078], [9.346, 7.645, 21.709], [2.341, 3.65, 23.31], [5.84, 3.653, 23.305], [7.588, 2.357, 23.681], [2.35, 2.556, 19.621], [9.339, 3.651, 23.307], [9.342, 10.371, 21.913], [0.216, 1.725, 13.616], [4.209, 10.56, 18.214], [7.48, 5.193, 18.394], [4.092, 2.355, 23.685], [4.061, 3.786, 19.814], [5.828, 7.986, 19.566], [0.591, 0.985, 22.207], [9.298, 2.66, 19.625], [10.041, 9.414, 14.24], [0.59, 7.596, 23.667], [9.343, 7.93, 19.616], [0.591, 4.794, 23.725], [0.631, 5.101, 18.278], [9.636, 6.654, 17.891], [4.013, 2.275, 15.51], [5.841, 5.118, 21.904], [7.593, 7.602, 23.663], [5.836, 2.397, 21.725], [2.342, 5.115, 21.911], [2.305, 7.745, 19.633], [7.591, 6.235, 22.19], [0.543, 6.486, 20.06], [4.092, 4.799, 23.726], [7.727, 6.535, 19.957], [2.34, 8.893, 23.3], [0.594, 1.271, 20.093], [7.584, 10.528, 18.106], [0.586, 2.352, 23.682], [7.913, 2.822, 15.54], [5.89, 9.366, 18.083], [9.269, 1.284, 18.174], [5.842, 7.648, 21.711], [2.249, 9.425, 14.492], [2.344, 6.424, 18.131], [0.52, 4.657, 16.227], [7.135, 5.098, 16.302], [0.625, 3.737, 19.764], [4.094, 7.601, 23.663], [5.784, 6.528, 18.214], [5.83, 2.584, 19.653], [2.34, 10.369, 21.916], [9.238, 4.162, 18.148], [4.269, 4.829, 16.261], [4.091, 6.234, 22.19], [5.968, 3.164, 16.148], [7.732, 5.638, 13.543], [8.659, 7.986, 13.256], [2.452, 1.166, 18.16], [2.112, 3.549, 13.659], [2.402, 3.737, 15.828], [9.004, 7.064, 15.407], [0.671, 8.958, 19.291], [5.473, 6.002, 14.525], [2.37, 3.88, 17.953], [3.338, 9.457, 16.825], [0.579, 0.209, 18.14], [4.895, 9.906, 14.737], [7.698, 9.068, 19.773], [8.83, 1.016, 14.603], [7.672, 0.197, 16.12], [0.671, 8.276, 16.296], [5.806, 1.463, 17.816], [4.087, 2.706, 13.494], [10.002, 4.239, 13.505], [9.019, 4.748, 15.341], [5.728, 3.79, 14.231], [8.323, 4.499, 11.907]]}, "run_times": ["melt and quench of 2 cells with the learned potential PET-MAD, 64 runs (166 atoms): 2,064 to 6,425 s each on 4 vCPUs (AMD EPYC, Intel Xeon).", "r²SCAN relaxation, 127 runs (166 atoms): 439 to 4,465 s each on 16 vCPUs (AMD EPYC, Intel Xeon).", "HSE06 single point, 4 runs (166 atoms): 802 to 1,595 s each on 16 vCPUs (AMD EPYC, Intel Xeon).", "r²SCAN relaxation, with no result as it passed its time limit: 21,604 s on 16 vCPUs (AMD EPYC)."]}